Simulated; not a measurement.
{"formula": "HI8", "space_group": "P-1", "property": "Bader charges", "method": {"name": "r²SCAN+rVV10, with Bader's analysis of the density", "program": "our DFT code", "known_error": "In our tests on over 100 crystals, our DFT code's and VASP's mean charges of an element differed by 0.01 e in the median, and by about 0.3 e at most, in perchlorates, where our DFT code's match a calculation with all the electrons."}, "notes": ["Sites are numbered by element in the order of the structure's list, and are given only where an element's atoms differ by 0.05 e or more.", "A Bader charge is not an oxidation state: in a salt it's usually smaller, and in an alloy it also counts how the atoms share the space.", "Our own script averages the atoms' charges, and gives any maximum of the density on a bond between two like atoms of a non-metal or metalloid to those atoms.", "Electrons between the atoms, as in an electride, count as an atom's unless the density has a maximum there.", "The values leave out spin–orbit coupling."], "caution": "The crystal's structure or ground state is in some doubt; see the notes after the results.", "structure": {"cell": {"a": 6.353, "b": 8.06, "c": 7.835, "alpha": 66.8, "beta": 74.33, "gamma": 73.72}, "sites": [["H", "1a", 0, 0, 0], ["I", "2i", 0.1353, 0.8633, 0.2206], ["I", "2i", 0.1923, 0.3739, 0.7133], ["I", "2i", 0.3349, 0.1448, 0.2643], ["I", "2i", 0.33, 0.6543, 0.7778]], "relaxed_in": "r²SCAN+rVV10", "starting_structure": "a calculated one from the Alexandria database"}, "values": {"mean_charges_e": {"H": 0.11, "I": -0.01}, "charges_of_unlike_sites_e": {"I1": 0.06, "I2": -0.05, "I3": -0.07, "I4": 0.01}, "mean_basin_volumes_Å3": {"H": 5.1, "I": 42.9}}, "ground_state": {"method": "r²SCAN+rVV10", "program": "our DFT code", "energy_above_hull_meV_per_atom": 78, "magnetic_order": "none"}, "notes_on_the_results": {"notes": ["The remaining notes are on the crystal's structure and ground state.", "In our runs, under 1% of the halogen-rich crystals that began from a measured structure were metals without moments. So the real crystal may distort, split its valences or take moments, and have a gap, though HSE06 seldom opened one in such a metal's own structure."]}, "run_times": {"this_property": ["Our DFT code, r²SCAN+rVV10 single point with Bader charges (9 atoms, 288 k-points): 40 s on 16 vCPUs (Intel Xeon)."]}}